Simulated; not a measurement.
{"step": "SiH3N(CH3)2* → SiH2N(CH3)2* + H*", "covered_by": "CH2CHCH2*, 6 in the cell, or 3.8 a nm²", "face": "MnP-type RhSi(011)", "about": "Part of a network of reactions for the thermal atomic layer deposition of RhSi on itself. The slab was cut from the crystal at rev-vdW-DF2's lattice (a = 5.570, b = 3.107, c = 6.393 Å), and is 7.0 Å thick, with its lowest 50% of atoms held and Si outermost. In rev-vdW-DF2 it had the lowest surface energy of 38 endings of 9 low-index faces that aren't polar, each in its smallest cell, at chemical potentials midway between those of the film's equilibria with its two neighbouring solids. In rev-vdW-DF2's tests of this slab with Cl, CO and an adatom, a finer k-mesh than the energies' moved an energy of adsorption by up to 0.02 eV (1.2%), and more held layers by 0.05 eV (3.8%), where the percentages are of those energies' mean size. The film is taken to be this form of the crystal, though it may grow in another, or be amorphous.", "method": "Plane-wave PAW DFT in our DFT code. rev-vdW-DF2 made the structures and vibrations, from starts that learned potentials proposed, and r²SCAN+rVV10, optB88-vdW and RPBE are single points on those structures. optB88-vdW is close kin to rev-vdW-DF2, so their agreement shows little. RPBE has no dispersion, so it binds large fragments too weakly, to the slab and to each other. A star marks what is adsorbed. Energies are electronic, with no zero-point energy unless they say so. PET-MAD ran with D3 dispersion. The slab is Rh48Si48, with its lowest 48 atoms held, in a cell of 1.58 nm² by 25 Å, with a dipole correction. Its k-mesh is 2×2 shifted for structures and 2×2 shifted for energies, which are extrapolated from a Gaussian smearing of 0.2 eV. Each energy had a search for lower electronic states. rev-vdW-DF2's also tested for a magnet, and the other methods have spin only where it found one. In a bond or a structure the slab's atoms are marked (s) and the layer's (l), and z is from the slab's highest atom under the layer alone. Atoms count as bonded within 1.22 times the sum of their covalent radii plus 0.1 Å, and hollows of different stacking aren't told apart. Wavenumbers are with the slab held still, so by the reduced mass the stretch of a bond to one of its atoms is too low, by up to about half where that atom is much the lighter. The layer is held still too, so the stretch of a heavy atom's bond to one of its light atoms can be several times too low. The layer's copies are spectators, and whatever the equation names is added to them. Every structure has that same count, which stay whole on the slab but are arranged anew, and its energy is taken against the layer alone, as its own search arranged it, which needn't be the lowest way. What is added can squeeze the spectators into the rest of a small cell, which can cost more than on a wide face at this coverage. Only a metal atom that is added, bare or in a complex, may bond to spectators, and not if one of its ligands is their like. Any other bond to one counts as another species, and so as another step. Whether such a layer would form, or last at a process's temperature, isn't tested here. Each reactant and product is at its lowest found, in a cell of its own with the whole layer. But SiH3N(CH3)2* was sought by landing the free molecule, so a lower form may lie behind a barrier. A path may pass through such a form, and the values still count from the given one.", "the_layer_alone_in_rev-vdW-DF2": {"copies_by_their_bonds": {"C to 1 Rh (×2); C to 1 Si": 3, "C to 1 Si": 2, "C to 1 Rh; C to 1 Si (×2)": 1}}, "search": "The learned potential PET-MAD began 18 scans and 40 guesses with the bonds half made, tried tops in 64 further arrangements of the spectators, and refined the lowest. DFT tried 3 of its lowest paths, and a lower one may exist. Moves between sites, of the spectators too, are taken to be faster than the step.", "known_errors": ["Against 15 barriers of small molecules on Ru, Rh, Ir and NiAl, derived from measurements (three are those of functionals that match molecular beams, one of them RPBE), the mean absolute error was 0.41 eV (46% of the mean size) in rev-vdW-DF2, 0.50 (55%) in r²SCAN+rVV10, 0.35 (39%) in optB88-vdW and 0.16 (18%) in RPBE. On average rev-vdW-DF2 put the 7 from the gas 0.56 eV (77%) too low, the 5 splittings on the surface 0.29 eV (31%) too low and the 3 recombinations 0.28 eV (22%) too high. In rev-vdW-DF2, 29 differences between them of over 0.2 eV (0.87 on average) were 58% off, and 86% had the right sign. So rev-vdW-DF2 missed our pass mark (0.2 eV and 25%, with differences under 50% off and 85% right in sign). RPBE met it. Trends between faces are barely tested. No measured case had a halogen, a precursor or a large ligand, or was on Mo or a silicide.", "That check is of clean faces. Among spectators only two values were checked, water's binding among O on Ru and CO's barrier to burning among O on Rh (with 0.44 of a layer, against the measured 0.5), and the mean absolute error was 0.18 eV (20% of the mean size) in rev-vdW-DF2, 0.33 (37%) in r²SCAN+rVV10, 0.18 (21%) in optB88-vdW and 0.27 (30%) in RPBE. These are too few for a pass.", "A lower arrangement may exist. A fragment that is no step's reactant has seldom had such a start.", "Of 161 random states and tops on covered faces, a search twice as long from another seed found one lower by over 0.1 eV for 29 (18%), by 1.12 eV at most, and only a higher one for 25. It found one for 1 of the 2 that had none.", "In 14 random cases with no spin in the narrower cells, VASP's r²SCAN+rVV10 gave the saddles' heights over their two ends within 0.008 eV of this program's on average (1.0% of their mean size), and 0.04 eV at worst."], "outcome": "The top is a saddle that was converged on DFT's forces, with a negative curvature along its mode. DFT relaxations from its two sides gave the structures before and after it. Those could stop at 0.05 eV/Å, so either may be a shelf and no true minimum.", "top_above_the_reactants_eV": {"covered": {"rev-vdW-DF2": 0.01, "r²SCAN+rVV10": 0.01, "optB88-vdW": 0.02, "RPBE": 0.03, "range": "0.02 eV, of values near zero (0.01 eV without RPBE)"}, "clean": {"rev-vdW-DF2": 0.05, "r²SCAN+rVV10": 0.07, "optB88-vdW": 0.07, "RPBE": 0.07}}, "top_above_the_free_molecule_eV": {"covered": {"r²SCAN+rVV10": -0.83, "optB88-vdW": -0.8, "RPBE": 0.31, "signs": "differ, but only by RPBE's"}, "clean": {"rev-vdW-DF2": -1.71, "r²SCAN+rVV10": -1.92, "optB88-vdW": -1.63, "RPBE": -0.54}}, "rise_of_the_top_from_the_clean_face_eV": {"r²SCAN+rVV10": 1.08, "optB88-vdW": 0.84, "RPBE": 0.85, "signs": "agree"}, "rates": {"about": "By transition-state theory, at kT/h over the highest in free energy of the top and the two sides, with no tunnelling, diffusion or count of equivalent paths. Where two fragments meet, a constant is per site, and is to be multiplied by both coverages. The adsorbate's atoms vibrate harmonically on a rigid slab, with imaginary modes and those under 50 cm⁻¹ raised to that, which understates the entropy of what is loosely bound. They leave out the layer's own vibrations and the entropy of its arrangements. The products apart have no energy here, so no rise to them is counted.", "°C": [200, 300, 400], "forward": {"rev-vdW-DF2_zero_point_change_to_the_top_eV": -0.03, "rev-vdW-DF2_prefactor_over_the_top_at_300_°C_per_s": "7.4e+12", "log10_rate_constant_per_s": {"rev-vdW-DF2": [13.0, 13.1, 13.1], "r²SCAN+rVV10": [13.0, 13.0, 13.0], "optB88-vdW": [12.9, 12.9, 13.0], "RPBE": [12.9, 12.9, 12.9], "range": [0.1, 0.2, 0.2], "range_without_RPBE": [0.1, 0.2, 0.1]}}, "from_the_gas": {"about": "Of an ideal gas that is trapped at every collision, and then either leaves or takes this step, on 15 sites a nm². It assumes a free way to where the path begins, which may be a ready hole in the layer, so the real chance may be orders of magnitude lower.", "collisions_per_site_and_s_at_10_Pa": [9300.0, 8500.0, 7800.0], "log10_chance_per_collision_if_the_way_in_is_free": {"rev-vdW-DF2": [-0.3, -1.0, -1.7], "r²SCAN+rVV10": [0.0, -0.1, -0.5], "optB88-vdW": [0.0, -0.2, -0.7], "RPBE": [-10.2, -9.4, -8.9], "range": [10.2, 9.3, 8.4], "range_without_RPBE": [0.3, 0.9, 1.2]}}}, "in_rev-vdW-DF2": {"apart": {"SiH3N(CH3)2*": "N to 1 Si; Si to 1 Rh and 1 Si; H to 1 Rh"}, "along_the_path": {"before": {"eV_against_the_top_on_the_structures_mesh": -0.01, "parting_Si10–H12_Å": 1.8, "bonded": "N to 1 Si; Si to 1 Rh and 1 Si; H to 1 Rh"}, "top": {"eV_against_the_top_on_the_structures_mesh": 0.0, "parting_Si10–H12_Å": 1.98, "bonded": "N to 1 Si; Si to 1 Rh and 1 Si; H to 1 Rh"}, "after": {"eV_against_the_top_on_the_structures_mesh": -0.14, "parting_Si10–H12_Å": 2.56, "bonded": "N to 1 Si; Si to 1 Rh and 1 Si; H to 2 Rh"}}, "at_the_top": {"bonds_to_the_slab_Å": {"N5–Si(s)": [1.96], "Si10–Rh(s)": [2.32], "Si10–Si(s)": [2.81], "H12–Rh(s)": [1.62]}, "own_bonds_Å": {"C1–N5": 1.48, "N5–C6": 1.48, "N5–Si10": 1.88, "Si10–H11": 1.5, "Si10–H13": 1.49}, "bader_charge_e": 0.07, "bader_charges_e": {"C1": 0.28, "N5": -1.52, "C6": 0.29, "Si10": 2.27}, "work_function_eV": {"the_layer_alone": 4.11, "with_it": 4.06}, "wavenumbers_cm-1": "210i 97 131 150 208 220 257 290 309 334 388 455 479 543 570 738 814 893 928 1016 1079 1115 1151 1210 1380 1402 1419 1436 1441 1453 1878 2093 2159 2927 2931 2997 3005 3039 3053", "to_the_nearest_spectators_Å": ["H12–H(l) 2.08", "H8–H(l) 2.26", "H13–H(l) 2.40"], "structure_Å": "C1 0.00 0.00 2.51; H2 1.04 0.17 2.82; H3 -0.65 -0.01 3.40; H4 -0.32 0.81 1.83; N5 -0.10 -1.30 1.80; C6 0.58 -2.35 2.60; H7 1.65 -2.09 2.69; H8 0.49 -3.32 2.10; H9 0.13 -2.40 3.60; Si10 -1.90 -1.72 1.46; H11 -2.24 -2.53 2.67; H12 -2.86 -3.08 0.38; H13 -2.53 -0.39 1.69; Si(s) 0.41 -1.35 -0.09; Rh(s) -1.74 -2.59 -0.69; H(l) -3.64 -4.50 1.69; H(l) 2.53 -3.56 1.17; H(l) -3.54 1.71 2.29"}}, "notes": ["In RPBE the reactant lies above the free molecule at this structure, so barriers and rates from that state mean little there."], "doubts": ["The barrier to getting through the layer from the gas has no estimate here, and may be what limits this step.", "Some of these results are doubtful; see the notes after them."], "notes_on_the_results": {"doubts": ["In rev-vdW-DF2 1 of 4 starts of SiH3N(CH3)2* didn't stay as they were. The lowest of those became SiH2N(CH3)2* + H*, 0.15 eV below the given state, which may be short-lived.", "On PET-MAD 13 of 56 starts of SiH3N(CH3)2* broke up, so it may split where it reaches the slab, as most of those starts put it in a ready hole in the layer. Its state is only the lowest that stayed whole.", "In rev-vdW-DF2 1 of 5 starts of SiH3N(CH3)2* on the clean face didn't stay as they were. The lowest of those became SiH2N(CH3)2* + H*, 0.16 eV below the given state, which may be short-lived.", "On PET-MAD 15 of 112 starts of SiH3N(CH3)2* on the clean face broke up, so it may split as it lands. Its state is only the lowest that stayed whole."]}, "run_times": ["a search for a fragment's layers with the learned potential PET-MAD (208 atoms): 9,397 s on 16 vCPUs (AMD EPYC).", "anneals by molecular dynamics, and relaxations with a learned potential, and not DFT (144 atoms): 62 s on one shared H100.", "relaxations with a learned potential, and not DFT (144 atoms): 2 s on one shared H100.", "rev-vdW-DF2 relaxation of a slab in our DFT code, 5 runs (144 atoms): 214 to 773 s each on 16 vCPUs (AMD EPYC, Intel Xeon).", "rev-vdW-DF2 single point on a slab in our DFT code, with a search for lower electronic states, 3 runs (144 to 157 atoms): 33 to 648 s each on 16 vCPUs (AMD EPYC, Intel Xeon).", "a search for a fragment's poses with the learned potential PET-MAD (109 atoms): 950 s on 16 vCPUs (AMD EPYC).", "a search for a step's saddles with the learned potential PET-MAD, 2 runs (109 to 157 atoms): 734 to 2,412 s each on 16 vCPUs (AMD EPYC, Intel Xeon).", "a search for a fragment's poses among spectators with the learned potential PET-MAD (157 atoms): 1,865 s on 16 vCPUs (AMD EPYC).", "rev-vdW-DF2 search for a saddle and its ends in our DFT code, with the learned potential PET-MAD choosing the steps (157 atoms): 1,950 s on 16 vCPUs (AMD EPYC).", "r²SCAN+rVV10 single point on a slab in our DFT code, with a search for lower electronic states, 2 runs (144 to 157 atoms): 177 to 297 s each on 16 vCPUs (AMD EPYC).", "optB88-vdW single point on a slab in our DFT code, with a search for lower electronic states, 2 runs (144 to 157 atoms): 72 to 93 s each on 16 vCPUs (AMD EPYC, Intel Xeon).", "RPBE single point on a slab in our DFT code, with a search for lower electronic states, 2 runs (144 to 157 atoms): 41 to 48 s each on 16 vCPUs (AMD EPYC).", "rev-vdW-DF2 force constants of an adsorbate by finite differences in our DFT code, 3 runs (157 atoms): 672 to 1,792 s each on 16 vCPUs (AMD EPYC, Intel Xeon)."]}